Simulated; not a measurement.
{"formula": "Cs4SnGeS6", "space_group": "Cm", "property": "electric field gradients and quadrupole couplings", "method": {"name": "r²SCAN+rVV10", "program": "dft", "known_error": "In our tests on 74 crystals, 83 quadrupole couplings of various elements lay typically 10% from the measured ones, and within 25% four times in five, though small ones can be far off."}, "notes": ["The gradients are for atoms at rest. Vzz is the tensor's principal value of largest size. A coupling is the size of eQVzz/h, for the isotope's tabulated quadrupole moment Q (Stone, IAEA, INDC(NDS)-0833, 2021). A site's number counts its element's sites in the structure's order.", "Spin–orbit coupling is left out, which can move the gradients at and beside Sn. In our tests it moved some heavy elements' by next to nothing, and Bi's in Bi₂Se₃ by over half.", "The remaining notes are on the crystal's structure and ground state.", "The gap in r²SCAN+rVV10 is typically 20 to 30% too narrow, by our tests."], "caution": "Some of these results are doubtful; see the notes after them.", "values": {"sites": {"Cs1": {"Vzz_1e21_V_per_m2": 6.64, "asymmetry": 0.12, "isotope": "133Cs", "quadrupole_coupling_size_MHz": 0.55, "highest_NQR_line_MHz": 0.118}, "Cs2": {"Vzz_1e21_V_per_m2": 8.19, "asymmetry": 0.42, "isotope": "133Cs", "quadrupole_coupling_size_MHz": 0.68, "highest_NQR_line_MHz": 0.143}, "Cs3": {"Vzz_1e21_V_per_m2": 6.31, "asymmetry": 0.03, "isotope": "133Cs", "quadrupole_coupling_size_MHz": 0.523, "highest_NQR_line_MHz": 0.112}, "Cs4": {"Vzz_1e21_V_per_m2": 5.04, "asymmetry": 0.34, "isotope": "133Cs", "quadrupole_coupling_size_MHz": 0.418, "highest_NQR_line_MHz": 0.088}, "Sn": {"Vzz_1e21_V_per_m2": -13.8, "asymmetry": 0.98}, "Ge": {"Vzz_1e21_V_per_m2": -9.91, "asymmetry": 0.77, "isotope": "73Ge", "quadrupole_coupling_size_MHz": 47.0, "highest_NQR_line_MHz": 7.44}, "S1": {"Vzz_1e21_V_per_m2": 16.4, "asymmetry": 0.13, "Vzz_axis": "towards a neighbouring Ge", "isotope": "33S", "quadrupole_coupling_size_MHz": 27.5, "highest_NQR_line_MHz": 13.8}, "S2": {"Vzz_1e21_V_per_m2": 17.0, "asymmetry": 0.11, "Vzz_axis": "along c (towards a neighbouring Ge)", "isotope": "33S", "quadrupole_coupling_size_MHz": 28.6, "highest_NQR_line_MHz": 14.3}, "S3": {"Vzz_1e21_V_per_m2": 16.5, "asymmetry": 0.12, "Vzz_axis": "along c (towards a neighbouring Sn)", "isotope": "33S", "quadrupole_coupling_size_MHz": 27.7, "highest_NQR_line_MHz": 13.9}, "S4": {"Vzz_1e21_V_per_m2": 15.8, "asymmetry": 0.18, "Vzz_axis": "towards a neighbouring Sn", "isotope": "33S", "quadrupole_coupling_size_MHz": 26.6, "highest_NQR_line_MHz": 13.3}, "S5": {"Vzz_1e21_V_per_m2": -13.5, "asymmetry": 0.56, "Vzz_axis": "at 90° to its shortest bond (to Ge)", "isotope": "33S", "quadrupole_coupling_size_MHz": 22.7, "highest_NQR_line_MHz": 11.9}}}, "structure": {"cell": {"a": 13.92, "b": 7.198, "c": 10.044, "beta": 124.5}, "sites": [["Cs", "2a", 0, 0, 0], ["Cs", "2a", 0.1619, 0, 0.7199], ["Cs", "2a", 0.3823, 0, 0.5411], ["Cs", "2a", 0.7753, 0, 0.1745], ["Sn", "2a", 0.6943, 0, 0.5431], ["Ge", "2a", 0.4576, 0, 0.1736], ["S", "2a", 0.2872, 0, 0.1318], ["S", "2a", 0.4668, 0, 0.9661], ["S", "2a", 0.6886, 0, 0.7711], ["S", "2a", 0.8775, 0, 0.5848], ["S", "4b", 0.0667, 0.2583, 0.3471]], "relaxed_in": "r²SCAN+rVV10", "starting_structure": "a calculated one from the Open Quantum Materials Database"}, "ground_state": {"method": "r²SCAN+rVV10", "program": "dft", "energy_above_hull_meV_per_atom": 2, "magnetic_order": "none"}, "notes_on_the_results": {"notes": ["By Löwdin's projections, S1's p orbital along the axis of Vzz holds 1.27 electrons, and the two across it 1.70 each on average; S2's p orbital along the axis of Vzz holds 1.26 electrons, and the two across it 1.70 each on average; S3's p orbital along the axis of Vzz holds 1.29 electrons, and the two across it 1.70 each on average. These counts move charge from anions to cations, so they compare only between sites with like neighbours, and to about 0.03 electron. In our tests such counts followed large changes of a gradient, but not always those of about 10%.", "Where the asymmetry is near 1, Vzz's sign and axis say little.", "The remaining notes are on the crystal's structure and ground state.", "The crystal's relaxation began in space group P1 with 12 atoms in the primitive cell, and ended within 0.03 Å of the higher symmetry of space group Cm."]}, "run_times": {"this_property": ["r²SCAN+rVV10 single point with electric field gradients (12 atoms, 120 k-points): 15 s on 16 vCPUs (Intel Xeon).", "r²SCAN+rVV10 single point (12 atoms, 120 k-points): 35 s on 16 vCPUs (Intel Xeon).", "Together these used 13 vCPU-minutes."]}}